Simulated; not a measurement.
{"formula": "La2NBr2F", "space_group": "Ibam", "property": "point defect", "of": {"defect": "La vacancy"}, "method": {"name": "r²SCAN supercell at one k-point, searched from several starting structures in PBEsol, corrected for its size, and set against HSE06's band edges", "program": "VASP 6.6.1, with our DFT code for the band edges and the permittivity, and pydefect 0.10.1 for the correction", "known_error": "This sort of defect wasn't checked systematically, but donors' levels deeper than 0.1 eV were 0.4 eV from measured ones on average, and anion vacancies' 0.6 eV, and localised holes were up to 0.8 eV too deep; formation energies were 0.5 eV off for Schottky and Frenkel pairs, nearly all in halides, and a like calculation of neutral oxygen vacancies was 0.8 eV off."}, "notes": ["Charges from +3 to −3 were calculated, in a supercell of 60 atoms whose images lie 12.0 Å apart. There, at one mean-value k-point, away from Γ, VASP relaxed 50 defect structures with PBEsol, and then, with r²SCAN, the best at each charge that the defect held. A relaxation stops, often at its first step in the second functional, once it is predicted to gain under 4 meV more in the first or 8 meV in the second, and that gain is counted. One that runs out of steps may have up to 50 meV left. The size correction (after Kumagai and Oba) uses a static permittivity of 12.2 to 18.1 by axis.", "The remaining notes are on the crystal's structure and ground state.", "The gap of a halide in r²SCAN is typically 25 to 35% too narrow, by our tests."], "caution": "Some of these results are doubtful; see the notes after them.", "structure": {"cell": {"a": 6.016, "b": 14.862, "c": 5.983}, "sites": [["La", "8j", 0.2154, 0.0838, 0], ["N", "4a", 0, 0, 0.25], ["Br", "8j", 0.2323, 0.3193, 0], ["F", "4b", 0.5, 0, 0.25]], "relaxed_in": "r²SCAN", "starting_structure": "a calculated one, made by putting other elements into a structure from the Materials Project or the Crystallography Open Database and relaxing it with the learned potential PET-OMat"}, "values": {"host_band_gap_eV": 3.76, "stable_charges": [3, 2, 1, -3], "further_charges_may_be_stable": true, "transition_levels": [{"charges": "+3/+2", "above_valence_band_eV": 1.0, "below_conduction_band_eV": 2.76}, {"charges": "+2/+1", "above_valence_band_eV": 1.84, "below_conduction_band_eV": 1.92}, {"charges": "+1/-3", "above_valence_band_eV": 1.99, "below_conduction_band_eV": 1.77}], "formation_energy_with_fermi_level_at_valence_band_top_eV": {"+3": -0.55, "+2": 0.45, "+1": 2.3, "0": 4.38, "-1": 6.79, "-3": 10.27}, "formation_energy_with_fermi_level_in_mid_gap_eV": 4.18, "growth_for_these_energies": {"favours_the_defect": "most", "chemical_potentials_from_elements_at_0_K_eV": {"La": -3.29}, "in_equilibrium_with": ["N₂ gas at 1000 K and 1 bar", "solid LaBr₂F from Alexandria"]}, "opposite_growth": {"chemical_potentials_from_elements_at_0_K_eV": {"La": 0.0}, "in_equilibrium_with": ["elemental La"], "adds_to_formation_energy_eV": 3.29}, "unpaired_electrons": {"+3": 0, "+2": 1, "+1": null, "-3": 0}, "capture_of_a_carrier": {"charge_before": 2, "captures": "electron", "zero_phonon_line_eV": 1.92, "relaxation_energy_eV": 0.95, "mean_phonon_energy_meV": 92, "huang_rhys_factor": null, "classical_barrier_to_nonradiative_capture_eV": 0.25, "emission_peak_if_radiative_eV": 0.97, "emission_width_at_300_K_eV": 0.72}}, "ground_state": {"method": "r²SCAN", "program": "our DFT code", "energy_above_hull_meV_per_atom": 0, "magnetic_order": "none"}, "notes_on_the_results": {"notes": ["Aligned by the mean electrostatic potential, HSE06's valence-band top lies 0.42 eV below r²SCAN's, and its conduction-band bottom 0.27 eV above r²SCAN's, whose gap is 3.07 eV with the supercell's settings. Unless it is said below, a deep level stays put while those edges move, so its depth changes by that edge's shift.", "The level (+1/−3) takes more than one electron at once (negative U), and there the charge 0 lies 0.09 eV higher, −1 lies 0.51 eV higher and −2 lies 0.16 eV higher with its hole self-trapped (and its self-interaction taken out).", "At a charge of −3, its 2 nearest N (at first 2.34 Å away) move about 0.3 Å outwards, and its 2 nearest F (at first 2.59 Å away) move about 0.25 Å outwards. At a charge of +1, with two unpaired electrons and 85% of the atoms' spin on two N and one La, its 2 nearest N (at first 2.34 Å away) move about 0.45 Å inwards, and its 2 nearest F (at first 2.59 Å away) move about 0.25 Å outwards, and two N have formed a bond of 1.24 Å. At a charge of +2, with one unpaired electron and 92% of the atoms' spin on two N and one La, one N atom nearby moves 1.3 Å, and then has 1 N at 1.17 Å. At a charge of +3, one N atom nearby moves 1.4 Å towards the site, and then has 1 N at 1.12 Å, while one other N atom moves 1.1 Å towards the site.", "At a charge of −1 it or the atoms near it can rearrange, but the best such structure that was found misses being stable by 0.51 eV where it comes nearest: one N atom nearby moves 1.1 Å, and then has 1 N at 1.38 Å.", "The energy for the charge of −2 is that of a trapped hole, with its self-interaction taken out.", "At a charge of +2 the defect can capture an electron from the conduction-band bottom, which frees 1.92 eV. The atoms then move, by 5.4 amu^½ Å in mass-weighted distance, and give 0.95 eV to phonons, so the emission peaks at 0.97 eV. Of that relaxation, 0.23 eV is the correction for the cell's size, mostly for the ions' polarisation beyond it. The motion and its forces are only those within the cell. By the forces that set off that motion, the phonons' mean energy is 92 meV, and so the Huang–Rhys factor is 10. That makes the band 0.70 eV wide at half its height in the cold, and 0.72 eV at 300 K. The two states' parabolas cross 0.25 eV up, which is the classical barrier to capture without light. Any error in HSE06's gap passes into these energies. Stiff modes rule the phonons' mean energy, and far softer ones the atoms' motion, so that Huang–Rhys factor can't be trusted. In our tests in GaN, this method's emission peaks were 0.15 to 0.9 eV too low.", "At a charge of −1 or above, the vacancy's holes can bond the anions around it in many ways. So further starting structures brought those anions together, or moved one towards the empty site. The most promising new structures, if any, were also relaxed in r²SCAN, and count where it finds them clearly lower. A still lower one isn't ruled out. The spin isn't settled, since with no unpaired electrons the charge of +1 lies only about 0.04 eV higher than with two. Much of the conduction-band bottom lies on La, whose 4f levels r²SCAN misplaces, so the defect's levels are less sure than usual.", "With the Fermi level at the valence-band top, the formation energy is 8.44 eV at a charge of −2. By these runs that charge is never stable.", "Br₂, F₂ and N₂ are taken as no richer than at 1000 K and 1 bar, and all else is at 0 K. With the Fermi level less than 0.18 eV above the valence-band top, or less than 0.34 eV below the conduction-band bottom, its energy is below zero, so it would form until it had pushed the Fermi level back.", "The size correction reaches 2.1 eV, so the energy at a charge of −3 is less sure. Each charge's spin was chosen at a k-point that splits degenerate levels, and in PBEsol unless another came close there, so a higher one may be the true one. Only the nearest neighbours are listed, so longer bonds may be left out. HSE06 often makes so wide a gap too narrow, by a few tenths of an eV or, in the widest, by over 2 eV, so levels may lie further from one edge or both than is given, and one just inside the true gap may be missed. The edges' error also passes into the formation energies of charged states, and of those with a shallow or localised carrier.", "The charge +1 is stable by only 0.12 eV, which is within this method's error, so it may not be stable at all."]}, "run_times": {"this_property": ["Our DFT code, r²SCAN single point (12 atoms, 32 k-points): 9 s on 4 vCPUs (Intel Xeon).", "Our DFT code, HSE06 single point with band energies (12 atoms, 32 k-points, bands at 1 k-point): 82 s on 16 vCPUs (Intel Xeon).", "Our DFT code, r²SCAN single point with band energies (12 atoms, 64 k-points, bands at 4 k-points): 17 s on 4 vCPUs (Intel Xeon).", "Our DFT code, r²SCAN DFPT Γ-point phonons, permittivity and Born charges with their ground state (12 atoms, 32 k-points, further k-points of its own for the field's response): 37 s on 16 vCPUs (Intel Xeon).", "pydefect, finite-size charge corrections, 64 runs: 1 to 5 s each on 4 vCPUs, summing to 2.6 min.", "Its runs, timed or not, include those on the perfect crystal, and any on an element, but not those behind its hull of competing phases."]}}